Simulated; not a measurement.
{"formula": "Na3PuCl8", "space_group": "P2", "property": "magnetic ground state among collinear orders", "method": {"name": "r²SCAN+U (U = 1 eV on Pu)", "program": "dft", "known_error": "Our tests don't give its error for the magnetic order of a compound of Np or Pu, and it can choose the wrong order, or give one to a crystal that really has none."}, "notes": ["The moments are spins alone, and a site's is that within a sphere whose radius is about 0.4 of its atom's shortest bond.", "A label such as Cl4 counts that element's sites, in the structure's order.", "The values with spin–orbit coupling rest on a further run, with no atom moved and the spins started along c. All the others leave it out. A small change in an actinide's spin doesn't show that the coupling matters little.", "The moments on plutonium are the spins alone, without the orbital moment, which opposes the spin and is usually as large or larger. The real moments on plutonium, and their order, may be quite different, or they may vanish.", "With spin–orbit coupling a gap in r²SCAN+U is usually too narrow, so it needn't be nearer the real one than the gap without."], "caution": "Some of these results are doubtful; see the notes after them.", "structure": {"cell": {"a": 6.854, "b": 8.214, "c": 7.184, "beta": 117.32}, "sites": [["Na", "1a", 0, 0, 0], ["Na", "1b", 0, 0.2516, 0.5], ["Na", "1c", 0.5, 0.7422, 0], ["Pu", "1a", 0, 0.4948, 0], ["Cl", "2e", 0.2147, 0.5017, 0.7797], ["Cl", "2e", 0.2297, 0.2661, 0.2646], ["Cl", "2e", 0.2573, 0.7268, 0.2321], ["Cl", "2e", 0.3017, 0.0318, 0.8347]], "relaxed_in": "r²SCAN+U (U = 1 eV on Pu)", "starting_structure": "a calculated one from the Alexandria database"}, "values": {"magnetic_order": "antiferromagnetic", "kind_of_order_is_decided_in_this_method": true, "net_moment_μB_per_formula_unit": 0.0, "site_moments_μB": {"Pu": [3.87, -3.87], "Cl4": [0.42, -0.42]}, "without_it_on_the_same_k_points": {"sizes_of_spin_moments_μB": {"Pu": 3.87, "Cl": {"from": 0.02, "to": 0.42}}}, "list_of_orders": [{"order": "the ground state's order (spins opposed in none of the Pu–Pu pairs at 6.85 Å, all at 7.18 Å and none at 8.21 Å)", "energy_meV_per_magnetic_atom": -5.8}, {"order": "spins opposed in none of the Pu–Pu pairs at 6.85 Å, all at 7.18 Å and all at 8.21 Å", "energy_meV_per_magnetic_atom": -5.0}, {"order": "spins opposed in all of the Pu–Pu pairs at 6.85 Å, all at 7.18 Å and none at 8.21 Å", "energy_meV_per_magnetic_atom": -1.3}, {"order": "spins opposed in none of the Pu–Pu pairs at 6.85 Å, none at 7.18 Å and all at 8.21 Å", "energy_meV_per_magnetic_atom": -0.9}, {"order": "parallel spins", "energy_meV_per_magnetic_atom": 0}]}, "ground_state": {"method": "r²SCAN+U", "program": "dft", "energy_above_hull_meV_per_atom": 83}, "notes_on_the_results": {"notes": ["By their coarse meshes of k-points, the list's energies can be several meV off.", "The crystal's relaxation began in space group C222 with 12 atoms in the primitive cell, and didn't keep that symmetry.", "Spins are parallel out to 6.85 Å, and opposed in all of the Pu–Pu pairs at 7.18 Å and in all at 7.31 Å. The spins form alternating (001) layers, 6.4 Å apart. With its spins parallel, the net moment is 5.00 μB per formula unit, which counts the spin outside the spheres too.", "This is the lowest state found from eight collinear starts. The list's distances and energies, per Pu, are from rougher runs with fewer k-points, on the structure relaxed from parallel spins. With the full k-points, and relaxed only where that promised a gain, this state lies 5.4 meV per Pu below parallel spins. Relaxing this order promised next to no gain, so its structure is the one to which the parallel start relaxed. The list leaves out further states, from +311 up.", "The electrons with a U may settle in several states, and this is the lowest that a search found in this cell. The orbitals with a U have less symmetry than the starting structure, and the atoms were free to follow. An order of f orbitals can distort a crystal far more here than it really does."]}}